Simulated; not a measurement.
{"formula": "Ag", "space_group": "Fm-3m", "property": "Bader charges", "method": {"name": "r²SCAN, with Bader's analysis of the density", "program": "our DFT code", "known_error": "In our tests on over 100 crystals, our DFT code's and VASP's mean charges of an element differed by 0.01 e in the median, and by about 0.3 e at most, in perchlorates, where our DFT code's match a calculation with all the electrons."}, "notes": ["A Bader charge is not an oxidation state: in a salt it's usually smaller, and in an alloy it also counts how the atoms share the space.", "Our own script averages the atoms' charges, and gives any maximum of the density on a bond between two like atoms of a non-metal or metalloid to those atoms.", "Electrons between the atoms, as in an electride, count as an atom's unless the density has a maximum there."], "values": {"mean_charges_e": {"Ag": 0.0}, "mean_basin_volumes_Å3": {"Ag": 17.3}}, "structure": {"cell": {"a": 4.105}, "sites": [["Ag", "4a", 0, 0, 0]], "relaxed_in": "r²SCAN", "starting_structure": "a calculated one from the Open Quantum Materials Database"}, "ground_state": {"method": "r²SCAN", "program": "our DFT code", "energy_above_hull_meV_per_atom": 0, "magnetic_order": "none"}, "notes_on_the_results": {"notes": ["The remaining notes are on the crystal's structure and ground state.", "The crystal's relaxation began in space group I4/mmm with 1 atom in the primitive cell, and ended within 0.03 Å of the higher symmetry of space group Fm-3m."]}, "run_times": {"this_property": ["Our DFT code, r²SCAN single point with Bader charges (1 atom, 23×23×23 k-mesh): 5 s on 4 vCPUs (AMD EPYC)."]}}